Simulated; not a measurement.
{"formula": "Pd2OF2", "space_group": "I4_1/amd", "property": "band gap", "method": {"name": "HSE06, without phonons or spin–orbit coupling, but for the values that name the coupling", "program": "dft", "known_error": "We have no test on such crystals, and in our tests on nine compounds of Pd, Pt or Ir without moments, none an oxide, fluoride or chloride, HSE06 missed the measured gap by 0.3 eV on average, either way."}, "notes": ["If this gap lies between the filled and the empty d levels of Pd, excitations within that shell can absorb light far below it.", "HSE06's band edges were sought on its k-mesh, at points where the ground state's bands lie at or near their edges, and where its own levels pointed to a narrower gap. So a place that symmetry doesn't fix is usually taken from those bands, and is only rough.", "Coordinates of k are in the reciprocal axes of the conventional cell."], "values": {"band_gap_eV": 2.92, "gap_type": "direct", "valence_top_at": "near k = (0.12, 0.12, 0)", "conduction_bottom_at": "near k = (0.12, 0.12, 0)", "least_direct_gap_eV": 2.92, "band_gap_with_spin_orbit_eV": 2.89}, "structure": {"origin_choice": 2, "cell": {"a": 6.005, "c": 10.413}, "sites": [["Pd", "8c", 0, 0, 0], ["O", "4a", 0, 0.75, 0.125], ["F", "8e", 0, 0.25, 0.1309]], "relaxed_in": "r²SCAN", "starting_structure": "a calculated one from the Open Quantum Materials Database"}, "ground_state": {"method": "r²SCAN", "program": "dft", "energy_above_hull_meV_per_atom": 109, "band_gap_eV": 1.22, "magnetic_order": "none"}, "notes_on_the_results": {"notes": ["The valence bands are as high at Γ, to within 0.01 eV.", "The gap with spin–orbit coupling is HSE06's, less the 0.03 eV that the coupling takes from the gap in r²SCAN on this structure.", "The remaining notes are on the crystal's structure and ground state.", "The crystal's relaxation began in space group Fddd with 10 atoms in the primitive cell, and ended within 0.03 Å of the higher symmetry of space group I4_1/amd."]}, "run_times": {"this_property": ["HSE06 single point with band energies (10 atoms, 75 k-points, bands at 8 k-points): 27 s on 16 vCPUs (AMD EPYC).", "r²SCAN+SOC single point with band energies (10 atoms, 4×4×4 k-mesh, with a search for the band edges over many further k-points): 11 s on 16 vCPUs (AMD EPYC).", "Together these used 10 vCPU-minutes.", "Of these, the runs added for a study of the band edges with spin–orbit coupling (methods run: r²SCAN+SOC) used 2.9 vCPU-minutes.", "A calculation may also rest on runs that weren't added for it."]}}